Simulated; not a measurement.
{"formula": "AgSc5S8", "space_group": "F-43m", "property": "Pockels effect", "method": {"name": "r²SCAN perturbation theory for χ⁽²⁾, the Raman tensors, the Born charges and the vibrations at Γ, in a clamped cell at 0 K and at low optical frequency", "program": "The DFT code, with our own scripts for combining those by Veithen, Gonze and Ghosez's formula", "known_error": "In our tests on ten bulk crystals with gaps over 1.5 eV in r²SCAN, a main entry was typically 16% from the measured one and 0.6 to 1.3 times it, but three or four times off against films of AlN and GaN, and other entries were rougher."}, "notes": ["r is in Voigt's notation, with x, y and z along a, b and c. Symmetry gives the entries that aren't listed, and all change sign in the inverted crystal.", "Each largest value is over all polarisations of the light and directions of the field. The field's sense, which isn't given, is the one that makes r positive, and its parts' signs follow that.", "A field E changes the refractive index n by −n³rE/2.", "A direction in square brackets is a lattice vector's.", "The remaining notes are on the crystal's structure and ground state.", "r²SCAN puts Cu's and Ag's filled d levels too high, so such a compound's gap is typically 0.6 to 1.1 eV too narrow, and can close."], "structure": {"cell": {"a": 10.731}, "sites": [["Ag", "4a", 0, 0, 0], ["Sc", "4c", 0.25, 0.25, 0.25], ["Sc", "16e", 0.6299, 0.6299, 0.6299], ["S", "16e", 0.3828, 0.3828, 0.3828], ["S", "16e", 0.8654, 0.8654, 0.8654]], "relaxed_in": "r²SCAN", "starting_structure": "a calculated one from the Alexandria database"}, "values": {"largest_r_pm_per_V": 0.74, "largest_n3r_pm_per_V": 12.6, "largest_n3r_over_the_permittivity_along_the_field_pm_per_V": 0.91, "of_the_largest_r": {"light_polarised": "along [111]", "field": "along [111]", "electrons_part_pm_per_V": 1.59, "ions_part_pm_per_V": -0.85, "clamped_permittivity_along_the_field": 13.9, "vibrations_that_give_most": [{"frequency_cm-1": 237, "part_pm_per_V": -1.28, "kinetic_energy": "60% on Sc and 37% on S"}, {"frequency_cm-1": 328, "part_pm_per_V": 0.78, "kinetic_energy": "62% on S and 38% on Sc"}, {"frequency_cm-1": 82, "part_pm_per_V": -0.33, "kinetic_energy": "73% on Ag, 16% on S and 11% on Sc"}]}, "r_pm_per_V": {"r41": -0.64}, "electrons_parts_pm_per_V": {"r41": -1.38}, "ions_parts_pm_per_V": {"r41": 0.74}, "refractive_index": 2.573}, "ground_state": {"method": "r²SCAN", "program": "dft", "energy_above_hull_meV_per_atom": 31, "magnetic_order": "none"}, "notes_on_the_results": {"notes": ["The electrons' response keeps r²SCAN's own gap, which is about 1.7 eV on its k-mesh, though a mesh can miss the band edges. The cell is clamped, as above its acoustic resonances, so the part that a piezoelectric strain adds is left out.", "The product n³r is largest for about the same light and field as r.", "The ratio of n³r to the clamped permittivity along the field is largest for about the same light and field as r."]}, "run_times": {"this_property": ["r²SCAN DFPT Raman tensors and χ⁽²⁾ with their ground state (14 atoms, 3×3×3 k-mesh, further k-points of its own for the field's response): 74 s on 16 vCPUs (Intel Xeon).", "r²SCAN DFPT Γ-point phonons, permittivity and Born charges with their ground state (14 atoms, 4×4×4 k-mesh, further k-points of its own for the field's response): 29 s on 16 vCPUs (AMD EPYC).", "Together these used 27 vCPU-minutes."]}}